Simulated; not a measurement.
{"formula": "GaGeS3", "space_group": "C2/m", "property": "orbital make-up of the electronic states", "method": {"name": "r²SCAN+rVV10, with Löwdin's projections of the states", "program": "our DFT code", "known_error": "In our tests on 61 crystals, our DFT code and VASP agreed within 0.05 eV on a centre and 1 point on a share nine times in ten, but another choice of orbitals often changes a share by 10 to 60% of itself, and typically moves a centre by 0.1 eV, or by 0.3 for an early metal's d and 0.7 for a metal's p."}, "notes": ["Our DFT code projects the states on free atoms' orbitals, made orthogonal by Löwdin's method, and our own script averages over energy, so counts and shares are approximate.", "A shell's centre is the mean energy of the middle 80% of its filled states, over all its element's atoms, and its marks are the means around their 10% and 90% points. Its count includes its share of the bonds, so a formally empty shell has one too.", "Energies are from the valence-band top, and states are counted down to −17 eV. A shell may have gaps between its marks, so its centre is a mean and needn't be a level. Weight in a distant band can pull a mark far out, and the centre too.", "The shares of the highest filled and the lowest empty state are means over any states that are degenerate with them. Those within 0.3 eV can differ, since a flatter band nearby can outweigh that state.", "The rest of the states lies in shells that aren't named, such as most elements' outer s, or in no orbital, as between the atoms.", "The remaining notes are on the crystal's structure and ground state.", "The gap in r²SCAN+rVV10 is typically 20 to 30% too narrow, by our tests."], "structure": {"cell": {"a": 13.516, "b": 3.467, "c": 9.367, "beta": 98.16}, "sites": [["Ga", "4i", 0.0811, 0, 0.4607], ["Ge", "4i", 0.4115, 0, 0.2037], ["S", "4i", 0.1338, 0, 0.9404], ["S", "4i", 0.3232, 0, 0.3893], ["S", "4i", 0.4231, 0, 0.7263]], "relaxed_in": "r²SCAN+rVV10", "starting_structure": "a calculated one from the Alexandria database"}, "values": {"filled_shells": {"Ga 4s": {"electrons_per_atom": 1.1, "centre_eV": -6.31, "lower_mark_eV": -11.9, "upper_mark_eV": -1.9}, "Ga 4p": {"electrons_per_atom": 1.8, "centre_eV": null, "lower_mark_eV": null, "upper_mark_eV": -0.7}, "Ge 4s": {"electrons_per_atom": 1.2, "centre_eV": -10.34, "lower_mark_eV": -15.1, "upper_mark_eV": -6.5}, "Ge 4p": {"electrons_per_atom": 2.2, "centre_eV": null, "lower_mark_eV": null, "upper_mark_eV": -3.1}, "S 3p": {"electrons_per_atom": 4.5, "centre_eV": -2.98, "lower_mark_eV": -6.5, "upper_mark_eV": -1.0}}, "shares_within_0.3_eV_of_the_valence_band_top_percent": {"S 3p": 58, "Ga 4p": 26, "Ga 4s": 9, "Ge 4s": 2, "Ge 4p": 2, "the rest": 3}, "shares_within_0.3_eV_of_the_conduction_band_bottom_percent": {"S 3p": 39, "Ge 4s": 23, "Ga 4s": 11, "Ga 4p": 8, "Ge 4p": 7, "the rest": 11}, "shares_of_the_highest_filled_state_percent": {"S 3p": 60, "Ga 4p": 25, "Ga 4s": 9, "Ge 4s": 1, "Ge 4p": 1, "the rest": 3}, "shares_of_the_lowest_empty_state_percent": {"Ge 4s": 35, "S 3p": 34, "Ga 4p": 5, "Ge 4p": 4, "Ga 4s": 3, "the rest": 19}}, "ground_state": {"method": "r²SCAN+rVV10", "program": "our DFT code", "energy_above_hull_meV_per_atom": 103, "magnetic_order": "none"}, "notes_on_the_results": {"notes": ["Part of Ga 4p lies far down, among the s bands, which pull its lower mark down to −13.8 eV, and can pull its centre too, which comes out at −5.28 eV, so neither is given as a value.", "Part of Ge 4p lies far down, among the s bands, which pull its lower mark down to −13.5 eV, and can pull its centre too, which comes out at −6.64 eV, so neither is given as a value."]}, "run_times": {"this_property": ["Our DFT code, r²SCAN+rVV10 single point with density of states (10 atoms, 192 k-points, 1,734-point k-mesh for the density of states): 32 s on 16 vCPUs (AMD EPYC)."]}}